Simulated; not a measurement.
{"formula": "Sb2O3", "space_group": "Pccn", "property": "Seebeck coefficient against doping and temperature", "of": {"carriers": "holes"}, "method": {"name": "Boltzmann equation at a constant relaxation time, on HSE06's bands with spin–orbit coupling, as our own script fitted them to its levels and r²SCAN's", "program": "The DFT code and BoltzTraP2 26.3.1", "known_error": "In our only tests with gaps over 1 eV in r²SCAN, on three oxides and TiCoSb, whose gaps reach 2.2 eV, it fell short of all 14 measured coefficients, typically by a third. Our checks add no k-points between the lines that a note describes, so a value can occasionally be off by several times what they show, above all where many bands cross near an edge, as in a supercell."}, "notes": ["Each mass is that of one parabolic band with as many holes and the same conductivity or Seebeck coefficient.", "The values without an axis are for grains of all orientations side by side.", "While one sign of carrier conducts, the coefficient depends on how the relaxation time changes with energy, and not on its length. The second set of values has scattering in proportion to the density of states, which in doped crystals missed measurements by more, nearly always falling short, and sometimes had the wrong sign.", "Doping only moves the Fermi level in the static crystal's bands, which is crude at 10²¹ per cm³. Phonon drag and polarons are left out, and whether the crystal can be so doped or so heated isn't calculated.", "The remaining notes are on the crystal's structure and ground state.", "The gap in r²SCAN is typically 20 to 30% too narrow, by our tests."], "values": {"net_doping_per_cm3": [1e+18, 1e+19, 1e+20, 1e+21], "seebeck_coefficient_microvolt_per_K": {"300 K": [498, 302, 130, 53], "600 K": [604, 407, 221, 95], "900 K": [675, 477, 286, 130]}, "seebeck_coefficient_with_scattering_by_density_of_states_microvolt_per_K": {"300 K": [443, 248, 79, 15], "600 K": [532, 335, 148, 43], "900 K": [594, 396, 205, 72]}, "seebeck_coefficient_by_axis_microvolt_per_K": {"a": {"300 K": [504, 308, 136, 54], "600 K": [613, 416, 229, 97], "900 K": [682, 485, 292, 132]}, "b": {"300 K": [486, 291, 115, 20], "600 K": [574, 377, 188, 56], "900 K": [633, 436, 243, 96]}, "c": {"300 K": [508, 313, 142, 69], "600 K": [630, 433, 248, 113], "900 K": [703, 505, 313, 144]}}, "conductivity_over_relaxation_time_1e18_per_ohm_m_s": {"300 K": [0.025, 0.25, 2.3, 15], "600 K": [0.021, 0.21, 2.0, 15], "900 K": [0.018, 0.18, 1.7, 15]}, "conductivity_over_relaxation_time_by_axis_1e18_per_ohm_m_s": {"a": {"300 K": [0.022, 0.22, 2.1, 16], "600 K": [0.02, 0.2, 1.9, 16], "900 K": [0.018, 0.18, 1.7, 15]}, "b": {"300 K": [0.032, 0.32, 2.7, 10], "600 K": [0.023, 0.23, 2.0, 9.8], "900 K": [0.017, 0.17, 1.5, 9.2]}, "c": {"300 K": [0.021, 0.21, 2.0, 20], "600 K": [0.02, 0.2, 2.0, 20], "900 K": [0.02, 0.2, 2.0, 20]}}, "fermi_level_below_the_valence_band_top_eV": {"300 K": [-0.09, -0.02, 0.06, 0.25], "600 K": [-0.23, -0.11, 0.02, 0.23], "900 K": [-0.41, -0.23, -0.04, 0.21]}, "conductivity_mass_in_electron_masses": {"300 K": [1.1, 1.1, 1.2, 1.8], "600 K": [1.3, 1.4, 1.4, 1.9], "900 K": [1.6, 1.6, 1.6, 1.9]}, "seebeck_mass_in_electron_masses": {"300 K": [1.0, 1.0, 1.1, 1.8], "600 K": [1.2, 1.2, 1.2, 1.7], "900 K": [1.4, 1.4, 1.4, 1.7]}, "highest_power_factor_over_relaxation_time_1e10_W_per_m_K2_s": {"300 K": 4.3, "600 K": 14, "900 K": 25}, "doping_at_that_power_factor_per_cm3": {"300 K": 1e+21, "600 K": 1e+21, "900 K": 1e+21}, "seebeck_coefficient_at_that_power_factor_microvolt_per_K": {"300 K": 53, "600 K": 95, "900 K": 130}, "with_a_coefficient_of_at_least_100_microvolt_per_K": {"highest_power_factor_over_relaxation_time_1e10_W_per_m_K2_s": {"300 K": 3.8, "600 K": 14}, "doping_at_that_power_factor_per_cm3": {"300 K": 9e+19, "600 K": 9e+20}, "seebeck_coefficient_at_that_power_factor_microvolt_per_K": {"300 K": 137, "600 K": 101}}, "gap_of_these_bands_eV": 3.18}, "structure": {"cell": {"a": 5.029, "b": 12.519, "c": 5.438}, "sites": [["Sb", "8e", 0.0465, 0.1274, 0.1786], ["O", "4c", 0.25, 0.25, 0.0247], ["O", "8e", 0.152, 0.0592, 0.8567]], "relaxed_in": "r²SCAN", "starting_structure": "a measured one from the Crystallography Open Database"}, "ground_state": {"method": "r²SCAN", "program": "dft", "energy_above_hull_meV_per_atom": 0, "magnetic_order": "none"}, "notes_on_the_results": {"notes": ["The bands are r²SCAN's, corrected by a fit to HSE06's own levels at 48 k-points. Near the edges the fit misses a point that is left out of it by about 8 meV, on average.", "The bands have a gap of 3.18 eV, against a gap of 2.65 eV in r²SCAN with spin–orbit coupling.", "The sums count the calculated bands' states within 1.2 eV of the band edges, with BoltzTraP2's limit on the Fermi function's argument (fd._FD_XMAX) set to 60. For the second set, our script finds the mean squared velocity at each energy in bins of 0.005 meV, on up to eight randomly shifted k-meshes.", "BoltzTraP2 interpolated the bands from 473 k-points that symmetry leaves distinct, and misses further points near the edges by about 1 meV. The crystal's lattice planes lie up to 12.5 Å apart, so each k-point near a band edge was put on a line of 16 across the zone, at right angles to those planes. As a check, the sums were repeated with lines of half as many, and with a Fourier series that is smoother from one line to the next, each time with other random shifts. That changes the given tables of Seebeck coefficients and conductivities by 5% or less, with a coefficient's size taken as at least 86 μV/K and at most 500.", "The highest power factor is sought among the dopings of 10¹⁷ to 10²¹ per cm³ that give the coefficient the carriers' own sign, and leave the Fermi level within 0.5 eV of the gap. At 300, 600 and 900 K it is still rising at one of those limits. At 300 and 600 K its coefficient is under 100 μV/K in size, so the carriers' own conduction of heat would leave a poor thermoelectric."]}, "run_times": {"this_property": ["r²SCAN+SOC single point with band energies, 5 runs (20 atoms, 36 k-points): from 14 s (bands at 6 k-points) to 44 s (bands at 62 k-points) on 16 vCPUs (AMD EPYC), summing to 2.3 min.", "Gaussian-process model of a hybrid's correction to the bands, 4 runs: 1 to 2 s each on 4 vCPUs (AMD EPYC), summing to 6 s.", "HSE06+SOC single point with band energies, 4 runs (20 atoms, 12 k-points, light settings): from 66 s to 87 s (both of those: bands at 9 k-points) on 32 vCPUs (AMD EPYC), summing to 5.3 min.", "r²SCAN+SOC single point with band energies, 5 runs (20 atoms, 36 k-points): from 51 s to 2.6 min (both of those: bands at 76 k-points) on 16 vCPUs (Intel Xeon), summing to 7.2 min.", "BoltzTraP2, band interpolation and Boltzmann transport, 3 runs (20 atoms, 8 bands): from 8 s (256 irreducible k-points) to 14 s (473 irreducible k-points) on 4 vCPUs (AMD EPYC), summing to 35 s.", "Together these used 5.4 vCPU-hours."]}}